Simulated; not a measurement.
{"formula": "TaMnP", "space_group": "Pnma", "property": "surface energy and work function", "of": {"face": "(1 0 0)", "terminations": ["half a plane of Ta, with Ta at 0.41 Å beneath it as cut", "half a plane of Ta, with Mn at 0.66 Å beneath it as cut"]}, "method": {"name": "r²SCAN on a slab", "program": "dft", "known_error": "In our r²SCAN tests on four faces of Fe and Ni, work functions were 0.25 to 1.0 eV too low, and Fe's mean surface energy matched measurement; other magnets' are untested."}, "notes": ["The slab was started in the crystal's magnetic order, and no other was tried at the face.", "The surface stress is rough: in our test on one face of a metal, it went from 0.8 to 1.9 N/m with the mesh and the thickness.", "The moments are sizes, for each element's outermost atoms, however deep those lie. Each is within a sphere whose radius is about 0.4 of its atom's shortest bond, so a change in that bond at the face changes the value by that alone.", "The cut leaves half of one plane on each side, and a face that ends in a whole plane can have very different values.", "The cut breaks 23.4 Ta–Mn (2.78 to 2.98 Å), 17.5 Ta–P (2.56 to 2.64 Å), 11.7 Ta–Ta (3.03 to 3.33 Å), 7.8 Mn–Mn (2.62 Å) and 7.8 Mn–P (2.36 Å) bonds per nm², for the two new faces together.", "The slab's two sides differ, so its energy and stress are their means, and any pair of numbers is in the order of the terminations.", "The slab is bare and stoichiometric. A learned potential (PET-OMat) chose its cut and starting positions, from which r²SCAN relaxed it, with its middle held. A reconstruction may have been missed, and no other thickness was tried.", "The values leave out spin–orbit coupling.", "The remaining notes are on the crystal's structure and ground state.", "r²SCAN can give a metal moments that are too large, or that the real one lacks, and can choose the wrong order."], "structure": {"cell": {"a": 6.187, "b": 3.489, "c": 7.361}, "sites": [["Ta", "4c", 0.033, 0.25, 0.1664], ["Mn", "4c", 0.1398, 0.25, 0.5614], ["P", "4c", 0.2676, 0.25, 0.8673]], "relaxed_in": "r²SCAN", "starting_structure": "a calculated one from the Materials Project", "slab": {"atoms": 48, "thickness_A": 12.4, "surface_cell": {"a": 3.49, "b": 14.72, "gamma": 90.0}}}, "values": {"mean_surface_energy_J_per_m2": 2.48, "work_function_eV": [4.02, 3.7], "mean_tensile_surface_stress_averaged_over_directions_N_per_m": 0.6, "outer_atoms_move_out_from_slab_middle_A": [{"Ta": -0.14}, {"Ta": -0.33}], "moment_within_spheres_of_topmost_atoms_μB": [{"Mn": 3.21}, {"Mn": 3.3}], "their_moment_within_spheres_in_the_crystal_μB": [{"Mn": 2.31}, {"Mn": 2.31}]}, "ground_state": {"method": "r²SCAN", "program": "dft", "energy_above_hull_meV_per_atom": 0, "magnetic_order": "antiferromagnetic"}, "notes_on_the_results": {"notes": ["Another cut of this face gives 2.32 J/m², as the mean of its two sides."]}, "run_times": {"this_property": ["The learned potential PET-OMat, first guess at the structure, which DFT may not use (12 atoms): 14 s on 4 vCPUs (Intel Xeon).", "The learned potential PET-OMat, screening and relaxations of candidate slabs, 3 runs (at most 96 atoms): from 45 s (1 face) to 3.5 min (13 faces) on 16 vCPUs (AMD EPYC), summing to 5.1 min.", "r²SCAN relaxation in a fixed cell, 4 runs (spin-polarised, cell with vacuum): from 61 s (24 atoms, 66 k-points, 7 steps) to 4.1 min (48 atoms, 33 k-points, 7 steps) on 16 vCPUs (AMD EPYC), summing to 11 min.", "r²SCAN single point, 8 runs (spin-polarised): from 33 s (12 atoms, 1,296 k-points) to 3.9 min (48 atoms, 64 k-points, cell with vacuum) on 16 vCPUs, summing to 15 min.", "Together these used 8.4 vCPU-hours.", "These runs were for 4 cuts of its faces together."]}}